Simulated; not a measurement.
{"formula": "MnRh2O6", "space_group": "P4_2/mnm", "property": "relaxed structure and formation energy", "method": {"name": "r²SCAN+U (U = 1.7 eV on Mn)", "program": "dft", "known_error": "On oxides and halides with a U in our tests, it missed measured formation enthalpies by 0.03 eV per atom and volumes by 1% on average. Its competing phases and elements may have used any of our builds. Put on one zero, their energies agreed within 0.13 meV per atom in nine of ten, but about one magnetic run in fifty ended in another state."}, "notes": ["A learned potential took the relaxation's first steps, and DFT finished it. No distortion of lower symmetry was looked for, except any that an order of spins or orbitals brings, so the crystal may be unstable against one.", "The hull is built from a list of measured and predicted phases of these elements, in the same method. Most of those were relaxed by a learned potential and then loosely by DFT, which in a few left the potential's cell as it was.", "The energies of the metals with a U, and of O₂, F₂ and Cl₂, each have a shift that is fitted to measured formation enthalpies.", "A label such as O1 counts that element's sites, in the structure's order.", "The formation energy is relative to Mn's fitted energy, fcc Rh and O₂'s fitted energy.", "Our list of phases has no other structure of this formula, so none was compared.", "The calculation leaves out spin–orbit coupling, which is strong on Rh, and can change or remove the moments, and with them the order and any gap.", "r²SCAN+U can choose the wrong magnetic order, or give one to a crystal that really has none."], "caution": "Some of these results are doubtful; see the notes after them.", "values": {"formation_energy_eV_per_atom": -1.291, "energy_above_hull_meV_per_atom": 24, "band_gap_eV": 0.0, "states_at_fermi_level_per_eV_per_atom": 0.18, "unenhanced_sommerfeld_coefficient_mJ_per_K2_per_mol_of_atoms": 0.43, "density_g_per_cm3": 6.56, "volume_Å3_per_atom": 10.04, "magnetic_order": "ferrimagnetic", "kind_of_order_is_decided_in_this_method": true, "net_moment_μB_per_formula_unit": 1.04, "dimensions_of_bonding": 3, "is_polar": false, "nearest_neighbours_Å": {"Mn–O": 1.9, "Rh–O": 1.94}, "neighbours": {"Mn": "6 O (2 at 1.90 and 4 at 1.91 Å) [MnO₆ octahedron, angles 79 to 101°]", "Rh": "6 O (2 at 1.94 and 4 at 1.97 Å) [RhO₆ octahedron, angles 76 to 102°]", "O1": "1 Mn at 1.90 Å and 2 Rh at 1.97 Å", "O2": "1 Mn at 1.91 Å and 2 Rh at 1.94 and 1.97 Å"}, "shortest_distances_of_other_pairs_Å": {"Mn–Rh": 3.02, "Rh–Rh": 3.03}, "lowest_mixture_of_other_formulas": [{"formula": "RhO2", "space_group": "P4_2/mnm", "share_of_atoms": 0.667, "formation_energy_eV_per_atom": -1.055, "structure_is_from": "the Materials Project"}, {"formula": "MnO2", "space_group": "P4_2/mnm", "share_of_atoms": 0.333, "formation_energy_eV_per_atom": -1.836, "structure_is_from": "the Materials Project"}], "energy_above_that_mixture_meV_per_atom": 24}, "structure": {"cell": {"a": 4.464, "c": 9.066}, "sites": [["Mn", "2a", 0, 0, 0], ["Rh", "4e", 0, 0, 0.3328], ["O", "4f", 0.3006, 0.3006, 0], ["O", "8j", 0.3073, 0.3073, 0.3381]], "relaxed_in": "r²SCAN+U (U = 1.7 eV on Mn)", "before_relaxation": {"source": "a calculated one from the Alexandria database", "space_group": "P4_2/mnm", "cell": {"a": 4.54, "c": 9.312}, "sites": [["Mn", "2a", 0, 0, 0], ["Rh", "4e", 0, 0, 0.3324], ["O", "4f", 0.3032, 0.3032, 0], ["O", "8j", 0.3055, 0.3055, 0.3347]]}}, "notes_on_the_results": {"notes": ["The states at the Fermi level are averaged over about 0.1 eV. Its bands overlap so little that this average may be what gives it most of them, so they and the Sommerfeld coefficient are only rough.", "Through its 6 O, Mn shares edges with 2 Rh, and corners with 8 Rh. Through its 6 O, Rh shares edges with 1 Mn and 1 Rh, and corners with 4 Mn and 4 Rh (Rh–O–Rh 127°).", "The relaxed crystal is itself among the listed phases, one from Alexandria.", "Occupations of the d shells' natural orbitals, out of 1 for each spin, with U = 1.7 eV on Mn: Mn, majority 0.99, 0.98 × 2, 0.52, 0.48 and minority 0.31, 0.30, 0.16, 0.15, 0.07.", "The electrons with a U may settle in several states, and this is the lowest that a search found in this cell.", "It has no gap, as the valence and conduction bands overlap, by at least 0.08 eV.", "The crystal comes out as a metal with its U, which suits insulators: a U favours moments, and an order of charges or orbitals that would open a gap can be missed."]}, "run_times": {"relaxation_and_ground_state": ["The learned potential PET-OMat, first guess at the structure, which DFT may not use (18 atoms): 16 s on 4 vCPUs (AMD EPYC).", "r²SCAN+U single point, 3 runs (18 atoms, spin-polarised): from 82 s (144 k-points, light settings) to 99 s (75 k-points) on 4 vCPUs (AMD EPYC), summing to 4.6 min.", "r²SCAN+U single point, 4 runs (spin-polarised, light settings): from 49 s (36 atoms, 72 k-points) to 12 min (72 atoms, 48 k-points) on 16 vCPUs, summing to 21 min.", "r²SCAN+U search for the lowest filling of the orbitals, 2 runs (18 atoms, 16 k-points, spin-polarised, light settings): 12 s each on 4 vCPUs (AMD EPYC).", "r²SCAN+U single point, 21 runs (18 atoms): from 9 s (32 k-points, spin-polarised, light settings) to 28 s (144 k-points, spin-polarised, light settings) on 4 vCPUs (AMD EPYC), summing to 5.7 min.", "r²SCAN+U single point, 12 runs (spin-polarised): from 10 s (36 atoms, 75 k-points, light settings) to 2.8 min (72 atoms, 128 k-points) on 16 vCPUs, summing to 6.3 min.", "r²SCAN+U relaxation, 4 runs (spin-polarised): from 16 s (18 atoms, 196 k-points, 6 steps) to 76 s (72 atoms, 48 k-points, 5 steps) on 16 vCPUs (AMD EPYC), summing to 3.0 min.", "r²SCAN+U single point, with its SCF unconverged (72 atoms, 48 k-points, spin-polarised, light settings): 6.5 min on 16 vCPUs (AMD EPYC).", "r²SCAN+U single point with band energies, 4 runs (18 atoms, 512 k-points, spin-polarised): from 16 s (bands at 15 k-points) to 39 s (bands at 371 k-points) on 16 vCPUs (AMD EPYC), summing to 95 s.", "Together these used 11 vCPU-hours."]}}